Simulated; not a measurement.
{"formula": "LiMnCl4", "space_group": "P-1", "property": "electric field gradients and quadrupole couplings", "method": {"name": "r²SCAN+U+rVV10 (U = 1.7 eV on Mn)", "program": "dft", "known_error": "In our tests on 74 crystals, none a known magnet or with a U, 83 quadrupole couplings lay typically 10% from the measured ones, but small ones can be far off, and in four salts with nearly degenerate d orbitals Fe's Mössbauer splittings were mostly 1.6 to 3 times too large."}, "notes": ["The gradients are for atoms at rest. Vzz is the tensor's principal value of largest size. A coupling is the size of eQVzz/h, for the isotope's tabulated quadrupole moment Q (Stone, IAEA, INDC(NDS)-0833, 2021). A site's number counts its element's sites in the structure's order.", "The gradients are those of the magnetic state, whose order, uneven filling of the orbitals or slight distortion can give a site a gradient or an asymmetry that the structure's symmetry forbids. Where it makes a site's atoms differ, the largest is given. An NQR line leaves out the hyperfine field of that order, which would split it.", "The remaining notes are on the crystal's structure and ground state.", "In our tests on five chlorides and bromides, the gap in r²SCAN with a U was up to 1.5 eV too narrow.", "r²SCAN+U+rVV10 can choose the wrong magnetic order, or give one to a crystal that really has none."], "caution": "The crystal's structure or ground state is in some doubt; see the notes after the results.", "values": {"sites": {"Li": {"Vzz_1e21_V_per_m2": -0.034, "asymmetry": 0.63, "isotope": "7Li", "quadrupole_coupling_size_MHz": 0.033, "highest_NQR_line_MHz": 0.018}, "Mn": {"Vzz_1e21_V_per_m2": -0.72, "asymmetry": 0.38, "isotope": "55Mn", "quadrupole_coupling_size_MHz": 5.74, "highest_NQR_line_MHz": 1.67}, "Cl1": {"Vzz_1e21_V_per_m2": 12.4, "asymmetry": 0.61, "Vzz_axis": "towards a neighbouring Mn", "isotope": "35Cl", "quadrupole_coupling_size_MHz": 24.6, "highest_NQR_line_MHz": 13.0}, "Cl2": {"Vzz_1e21_V_per_m2": 15.3, "asymmetry": 0.1, "Vzz_axis": "towards a neighbouring Mn", "isotope": "35Cl", "quadrupole_coupling_size_MHz": 30.2, "highest_NQR_line_MHz": 15.1}}}, "structure": {"cell": {"a": 3.629, "b": 6.115, "c": 6.017, "alpha": 100.92, "beta": 102.27, "gamma": 92.24}, "sites": [["Li", "1a", 0, 0, 0], ["Mn", "1e", 0.5, 0.5, 0], ["Cl", "2i", 0.1462, 0.3829, 0.24], ["Cl", "2i", 0.408, 0.1495, 0.7713]], "relaxed_in": "r²SCAN+U+rVV10 (U = 1.7 eV on Mn)", "starting_structure": "a calculated one from the Alexandria database"}, "ground_state": {"method": "r²SCAN+U+rVV10", "program": "dft", "energy_above_hull_meV_per_atom": 0, "magnetic_order": "antiferromagnetic"}, "notes_on_the_results": {"notes": ["By Löwdin's projections, Cl1's p orbital along the axis of Vzz holds 1.70 electrons, and the two across it 1.91 each on average; Cl2's p orbital along the axis of Vzz holds 1.67 electrons, and the two across it 1.93 each on average. These counts move charge from anions to cations, so they compare only between sites with like neighbours, and to about 0.03 electron. In our tests such counts followed large changes of a gradient, but not always those of about 10%.", "The remaining notes are on the crystal's structure and ground state.", "The electrons with a U may settle in several states, and this is the lowest that a search found in this cell."]}, "run_times": {"this_property": ["r²SCAN+U+rVV10 single point with electric field gradients (12 atoms, 150 k-points, spin-polarised): 23 s on 16 vCPUs (Intel Xeon).", "r²SCAN+U+rVV10 single point (12 atoms, 150 k-points, spin-polarised): 31 s on 16 vCPUs (Intel Xeon).", "Together these used 14 vCPU-minutes."]}}